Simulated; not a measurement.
{"formula": "Cs3Ag2Cl2F5", "space_group": "I4/mmm", "property": "altermagnetism and spin splitting", "method": {"name": "r²SCAN", "program": "dft", "known_error": "Its classing of a given order agreed with a second analysis for all 137 antiferromagnets in our tests, so it is as sure as the calculated order and structure."}, "notes": ["These values belong to the calculated collinear order, which may well not be the real one, and another order would have others.", "In the calculated order, spins are opposed in all of the Ag–Ag pairs at 4.26 Å and in none at 4.67 Å. The real crystal's pattern can be another.", "The remaining notes are on the crystal's structure and ground state.", "Without a U, r²SCAN can turn an insulating oxide or halide with moments into a metal.", "r²SCAN can give a metal moments that are too large, or that the real one lacks, and can choose the wrong order."], "values": {"is_altermagnet": false, "largest_spin_moment_within_a_sphere_μB": 0.39}, "structure": {"cell": {"a": 4.672, "c": 24.508}, "sites": [["Cs", "2a", 0, 0, 0], ["Cs", "4e", 0, 0, 0.1654], ["Ag", "4e", 0, 0, 0.4131], ["Cl", "4e", 0, 0, 0.3126], ["F", "2b", 0, 0, 0.5], ["F", "8g", 0, 0.5, 0.0849]], "relaxed_in": "r²SCAN", "starting_structure": "a calculated one from the Alexandria database"}, "ground_state": {"method": "r²SCAN", "program": "dft", "energy_above_hull_meV_per_atom": 40, "magnetic_order": "antiferromagnetic"}, "notes_on_the_results": {"notes": ["It isn't an altermagnet, since an inversion takes one spin's atoms to the other's, which makes the two spins' bands the same at every k-point. None of the orders that were searched is one."]}}